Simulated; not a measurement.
{"formula": "LaCoB5O10", "space_group": "P2_1/c", "property": "a calculation that gave no result", "of": {"calculation": "magnetocrystalline anisotropy", "settings": {"functional": "r2SCAN", "self-consistent": false}}, "method": {"name": "magnetocrystalline anisotropy, for the crystal as relaxed in r²SCAN+U (U = 2.3 eV on Co)", "program": "dft"}, "notes": ["The remaining notes are on the crystal's structure and ground state.", "In our tests on oxides, the gap in r²SCAN with a U missed measured ones by 0.5 eV on average, and was about as often too wide as too narrow.", "r²SCAN+U can choose the wrong magnetic order, or give one to a crystal that really has none."], "caution": "The crystal's structure or ground state is in some doubt; see the notes after the results.", "structure": {"cell": {"a": 8.801, "b": 7.631, "c": 12.674, "beta": 131.47}, "sites": [["La", "4e", 0.054, 0.1856, 0.2352], ["Co", "4e", 0.478, 0.5886, 0.8759], ["B", "4e", 0.0962, 0.6723, 0.6103], ["B", "4e", 0.1585, 0.5931, 0.0079], ["B", "4e", 0.2675, 0.0351, 0.0518], ["B", "4e", 0.3581, 0.583, 0.2677], ["B", "4e", 0.4896, 0.183, 0.9161], ["O", "4e", 0.032, 0.7195, 0.9924], ["O", "4e", 0.0836, 0.1085, 0.9145], ["O", "4e", 0.1202, 0.5387, 0.8913], ["O", "4e", 0.2193, 0.7222, 0.2418], ["O", "4e", 0.2268, 0.521, 0.6428], ["O", "4e", 0.3223, 0.535, 0.1392], ["O", "4e", 0.3171, 0.6251, 0.5098], ["O", "4e", 0.3278, 0.0786, 0.8149], ["O", "4e", 0.4383, 0.1538, 0.1274], ["O", "4e", 0.4404, 0.1552, 0.4336]], "relaxed_in": "r²SCAN+U (U = 2.3 eV on Co)", "starting_structure": "a measured one from the Crystallography Open Database"}, "ground_state": {"method": "r²SCAN+U", "program": "dft", "energy_above_hull_meV_per_atom": 0, "magnetic_order": "ferromagnetic", "kind_of_order_is_decided_in_this_method": false}, "notes_on_the_results": {"notes": ["The anisotropy is not settled, since the spins' response to spin–orbit coupling comes out unstable. An unstable response may be the method's fault, or the calculated collinear order may be no minimum.", "The remaining notes are on the crystal's structure and ground state.", "The magnetic order is undecided, since the lowest states are too close to rank with confidence."]}, "run_times": {"this_calculation": ["r²SCAN single point with force-theorem magnetic anisotropy, stopped by an error, 3 runs (68 atoms, 3×3×3 k-mesh, spin-polarised): 3.7 to 6.1 min each on 16 vCPUs (AMD EPYC), summing to 14 min."]}}